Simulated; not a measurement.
{"formula": "Ag3GeF6", "space_group": "Pnnm", "property": "magnetic ground state among collinear orders", "method": {"name": "r²SCAN", "program": "dft", "known_error": "On oxides and halides that come out as metals without a U in our tests, it told rightly whether a magnet has a net moment or is an antiferromagnet in 25 of 44, and gave moments to 32 of 38 that have no magnetic order. Its competing phases and elements may have used any of our builds. Put on one zero, their energies agreed within 0.13 meV per atom in nine of ten, but about one magnetic run in fifty ended in another state."}, "caution": "Some of these results are doubtful; see the notes after them.", "values": {"magnetic_order": "none", "kind_of_order_is_decided_in_this_method": true, "net_moment_μB_per_formula_unit": 0.0}, "structure": {"cell": {"a": 5.006, "b": 6.998, "c": 7.82}, "sites": [["Ag", "2a", 0, 0, 0], ["Ag", "4f", 0, 0.5, 0.3207], ["Ge", "2b", 0, 0, 0.5], ["F", "4g", 0.2003, 0.3603, 0], ["F", "8h", 0.1378, 0.154, 0.3343]], "relaxed_in": "r²SCAN", "starting_structure": "a calculated one from the Alexandria database"}, "ground_state": {"method": "r²SCAN", "program": "dft", "energy_above_hull_meV_per_atom": 97}, "notes_on_the_results": {"notes": ["No lower state came from starting with parallel or opposed spins.", "In our runs, under 1% of the halogen-rich crystals that began from a measured structure were metals without moments. So the real crystal may distort, split its valences or take moments, and have a gap, though HSE06 seldom opened one in such a metal's own structure."]}}